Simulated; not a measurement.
{"formula": "K3NaPb2O6", "space_group": "C2/m", "property": "refractive index and optical absorption", "method": {"name": "r²SCAN by independent particles, moved to HSE06's gap, without excitons, local fields, phonons or spin–orbit coupling", "program": "dft", "known_error": "In our tests on 54 crystals with direct gaps over 1.2 eV, it missed the refractive index measured below the gap by 3% on average, while Abbe numbers were about a quarter too high, and absorption near the edge was often only half the measured."}, "notes": ["If p, d or f levels of Pb form a band edge, spin–orbit coupling mixes them, which can brighten a weak or forbidden transition, though not one that parity forbids.", "The onsets share the error of HSE06's gap. In our tests on 150 semiconductors to which it gave 1 to 4 eV, HSE06 missed the measured gap by 0.3 eV on average, and was up to about 1 eV too narrow in ionic ones.", "The remaining notes are on the crystal's structure and ground state.", "The gap in r²SCAN is typically 20 to 30% too narrow, by our tests."], "values": {"refractive_index_at_long_wavelengths": 1.98, "electronic_permittivity": 3.93, "refractive_index_at_589_nm": 2.08, "refractive_index_at_589_nm_by_polarisation": {"perpendicular to the ab plane": 2.01, "along b": 2.11, "along a": 2.11}, "birefringence_at_long_wavelengths": 0.08, "birefringence_at_589_nm": 0.095, "abbe_number": 11, "onset_of_direct_absorption_at_1_per_μm_eV": 2.97, "onset_above_band_gap_eV": 0.33, "onset_of_direct_absorption_at_10_per_μm_eV": 3.4, "direct_absorption_at_589_nm_per_μm": 0, "efficiency_of_an_ideal_solar_cell_0.5_μm_thick_by_direct_absorption_percent": 4.9}, "structure": {"cell": {"a": 5.878, "b": 10.183, "c": 6.449, "beta": 107.65}, "sites": [["K", "2a", 0, 0, 0], ["K", "4g", 0, 0.3437, 0], ["Na", "2d", 0, 0.5, 0.5], ["Pb", "4h", 0, 0.1672, 0.5], ["O", "4i", 0.2033, 0, 0.6916], ["O", "8j", 0.2474, 0.3182, 0.6961]], "relaxed_in": "r²SCAN", "starting_structure": "a calculated one from the Open Quantum Materials Database"}, "ground_state": {"method": "r²SCAN", "program": "dft", "energy_above_hull_meV_per_atom": 0, "magnetic_order": "none"}, "notes_on_the_results": {"notes": ["Every transition is moved up by 0.78 eV, which makes the least direct gap 2.78 eV, as in HSE06. The band gap in HSE06 is 2.65 eV, and without phonons nothing is absorbed between the two.", "The transition across r²SCAN's least direct gap, at Γ, is forbidden or nearly so: its Kane energy 2|p|²/m is under 0.01 eV. The first transition at that point whose mean Kane energy is 1 eV or more lies 0.23 eV higher.", "The polarisations' onsets lie close together: their spread, from where one reaches 1 per μm to where all do, is 0.08 eV.", "Up to 10 eV, the mean ε₂, smoothed by 0.1 eV, has peaks of 2.8 at 5.3 eV, 3.0 at 6.7 eV, 5.1 at 7.8 eV and 3.6 at 9.1 eV.", "Sunlight (AM1.5G) offers 4.5 mA/cm² above the band gap of 2.65 eV, of which a film 500 nm thick on a mirror, with no reflection at its front, absorbs 2.3 by direct transitions. With only the radiative loss of a perfect absorber with that gap, a film's efficiency would be 4.9%."]}, "run_times": {"this_property": ["HSE06 single point with band energies (12 atoms, 4×4×4 k-mesh, bands at 3 k-points): 27 s on 16 vCPUs (Intel Xeon).", "r²SCAN single point with independent-particle optics (12 atoms, 100 k-points, 89 bands, k·p interpolation between the k-points): 54 s on 4 vCPUs (Intel Xeon).", "r²SCAN single point with independent-particle optics (12 atoms, 100 k-points, 1 k-point for the optics, 19 empty bands): 19 s on 4 vCPUs (Intel Xeon).", "Together these used 12 vCPU-minutes."]}}